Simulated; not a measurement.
{"material": "amorphous Al₀.₇Si₀.₃O₁.₆₅ on GaN", "family": "amorphous insulators on GaN and silicon carbide", "design": {"channel": "GaN", "host": "Al", "guest": "Si", "share": 0.3, "nitrogen": 0}, "what": "one periodic stack of amorphous Al₀.₇Si₀.₃O₁.₆₅ and GaN(0001), with two interfaces", "formula": "Al34Ga120H18N120O88Si14", "method": "Quenched from the melt with the learned potential PET-MAD, and partly relaxed in r²SCAN with the channel's inner planes held. The barriers use this stack's line-up, HSE06 edges for the channel, and dielectric-dependent PBE0 edges for the vibrating glass. The channel is two mirrored halves, whose backs are capped with hydrogen and face each other across a gap.", "check_against_measurements": {"summary": "Barriers for holes were compared with 18 photoemission values from three groups, mostly of simple oxides on GaN. A change of insulator within one group's values was 0.63 eV off, against 1.03 eV for predicting no change, but among the metal oxides alone it was hardly better than predicting no change. Barriers for electrons failed the same check (1.6 eV off, no better than no change), and oxynitrides, the interface's own dipole and the other properties are unchecked.", "properties": {"barrier for holes": {"bar": "missed, with an error in a change of 0.63 eV, where 0.5 was allowed and predicting no change gives 1.03", "least_change_taken_as_resolved": "0.65 eV"}}, "failed": {"barrier for electrons": "an error in a change of 1.63 eV, against a bar of 0.50 and 1.60 for predicting no change"}}, "known_limit": "Against 12 measured cases on GaN and SiC, ten of this method's conduction edges were within about 0.8 eV, as often high as low. MgO's was about 3 eV too low, and that of an oxide of Al and Ti 1.5 eV too high. So a change in the barrier for electrons between insulators was no better than predicting none.", "caveats": ["By our own rule, a cell is partly crystallised if its cations' strongest Bragg peak is over half a perfect crystal's. Glassy ones have 0.15 to 0.4 of it, and some lie between.", "The hybrid's gaps of these glasses can miss those of real films by about 2 eV either way. Silica's is 9.9 eV against a measured 8.9 (Afanas'ev and Stesmans, 2000), and MgO's barriers on GaN are 2.3 eV for holes and 0.1 for electrons, against a measured 1.2 and 2.8 (Supardan and colleagues, 2019)."], "against_photoemission": "This very pair wasn't compared. In the check's Al₂O₃ on GaN, the insulator's conduction edge over the channel's valence edge is 0.13 eV above the median of 3 series of measurements (whose values span 0.8 eV), and the barrier for holes is within 0.1 eV of the median of 2 series of measurements (whose values span 0.8 eV). This design may miss by another amount.", "quench_ps": 13.8, "partly_crystallised": false, "strongest_bragg_peak_of_the_cations": 0.228, "barriers_ev": {"electrons": 3.33, "holes": 1.387}, "r2scan_gap_at_one_k_point_ev": 1.376, "largest_force_left_ev_angstrom": 0.255, "structure_from_learned_potential": {"lattice_angstrom": [[9.567, 5.524, 0.0], [-9.567, 5.524, 0.0], [0.0, 0.0, 47.008]], "sites_fractional": [["Ga", 0.9995, 0.4989, 0.5959], ["Ga", 0.1623, 0.8249, 0.5938], ["Ga", 0.9903, 0.9871, 0.5985], ["Ga", 0.1633, 0.3285, 0.595], ["Ga", 0.3327, 0.6664, 0.5945], ["Ga", 0.3201, 0.1489, 0.5994], ["Ga", 0.4893, 0.493, 0.5987], ["Ga", 0.6602, 0.8321, 0.5967], ["Ga", 0.4976, 0.9972, 0.5967], ["Ga", 0.6608, 0.3285, 0.5934], ["Ga", 0.8169, 0.6535, 0.5979], ["Ga", 0.8304, 0.1661, 0.5946], ["N", 0.1626, 0.6604, 0.5814], ["N", 0.3279, 0.9928, 0.5826], ["N", 0.1579, 0.1571, 0.5846], ["N", 0.3296, 0.496, 0.5832], ["N", 0.4973, 0.8324, 0.5822], ["N", 0.4866, 0.324, 0.5848], ["N", 0.6544, 0.6584, 0.5832], ["N", 0.8331, 0.9995, 0.5833], ["N", 0.6646, 0.1644, 0.5812], ["N", 0.8325, 0.4978, 0.5834], ["N", 0.99, 0.8216, 0.5838], ["N", 0.9999, 0.3335, 0.5826], ["Ga", 0.1662, 0.6658, 0.5405], ["Ga", 0.3337, 0.0, 0.5414], ["Ga", 0.1655, 0.1644, 0.5422], ["Ga", 0.3339, 0.4998, 0.5414], ["Ga", 0.5005, 0.8341, 0.5412], ["Ga", 0.4969, 0.3321, 0.5422], ["Ga", 0.6648, 0.6655, 0.5419], ["Ga", 0.8339, 0.9999, 0.5417], ["Ga", 0.6663, 0.1659, 0.5406], ["Ga", 0.834, 0.5008, 0.5414], ["Ga", 0.9981, 0.8319, 0.5418], ["Ga", 0.0001, 0.3336, 0.5411], ["N", 0.0, 0.5, 0.528], ["N", 0.1667, 0.8333, 0.528], ["N", 0.0, 0.0, 0.528], ["N", 0.1667, 0.3333, 0.528], ["N", 0.3333, 0.6667, 0.528], ["N", 0.3333, 0.1667, 0.528], ["N", 0.5, 0.5, 0.528], ["N", 0.6667, 0.8333, 0.528], ["N", 0.5, 0.0, 0.528], ["N", 0.6667, 0.3333, 0.528], ["N", 0.8333, 0.6667, 0.528], ["N", 0.8333, 0.1667, 0.528], ["Ga", 0.0, 0.5, 0.4864], ["Ga", 0.1667, 0.8333, 0.4864], ["Ga", 0.0, 0.0, 0.4864], ["Ga", 0.1667, 0.3333, 0.4864], ["Ga", 0.3333, 0.6667, 0.4864], ["Ga", 0.3333, 0.1667, 0.4864], ["Ga", 0.5, 0.5, 0.4864], ["Ga", 0.6667, 0.8333, 0.4864], ["Ga", 0.5, 0.0, 0.4864], ["Ga", 0.6667, 0.3333, 0.4864], ["Ga", 0.8333, 0.6667, 0.4864], ["Ga", 0.8333, 0.1667, 0.4864], ["N", 0.1667, 0.6667, 0.4727], ["N", 0.3333, 1.0, 0.4727], ["N", 0.1667, 0.1667, 0.4727], ["N", 0.3333, 0.5, 0.4727], ["N", 0.5, 0.8333, 0.4727], ["N", 0.5, 0.3333, 0.4727], ["N", 0.6667, 0.6667, 0.4727], ["N", 0.8333, 1.0, 0.4727], ["N", 0.6667, 0.1667, 0.4727], ["N", 0.8333, 0.5, 0.4727], ["N", 0.0, 0.8333, 0.4727], ["N", 1.0, 0.3333, 0.4727], ["Ga", 0.1667, 0.6667, 0.4311], ["Ga", 0.3333, 1.0, 0.4311], ["Ga", 0.1667, 0.1667, 0.4311], ["Ga", 0.3333, 0.5, 0.4311], ["Ga", 0.5, 0.8333, 0.4311], ["Ga", 0.5, 0.3333, 0.4311], ["Ga", 0.6667, 0.6667, 0.4311], ["Ga", 0.8333, 1.0, 0.4311], ["Ga", 0.6667, 0.1667, 0.4311], ["Ga", 0.8333, 0.5, 0.4311], ["Ga", 0.0, 0.8333, 0.4311], ["Ga", 1.0, 0.3333, 0.4311], ["N", 0.0, 0.5, 0.4175], ["N", 0.1667, 0.8333, 0.4175], ["N", 0.0, 0.0, 0.4175], ["N", 0.1667, 0.3333, 0.4175], ["N", 0.3333, 0.6667, 0.4175], ["N", 0.3333, 0.1667, 0.4175], ["N", 0.5, 0.5, 0.4175], ["N", 0.6667, 0.8333, 0.4175], ["N", 0.5, 0.0, 0.4175], ["N", 0.6667, 0.3333, 0.4175], ["N", 0.8333, 0.6667, 0.4175], ["N", 0.8333, 0.1667, 0.4175], ["Ga", 0.0, 0.5, 0.3759], ["Ga", 0.1667, 0.8333, 0.3759], ["Ga", 0.0, 0.0, 0.3759], ["Ga", 0.1667, 0.3333, 0.3759], ["Ga", 0.3333, 0.6667, 0.3759], ["Ga", 0.3333, 0.1667, 0.3759], ["Ga", 0.5, 0.5, 0.3759], ["Ga", 0.6667, 0.8333, 0.3759], ["Ga", 0.5, 0.0, 0.3759], ["Ga", 0.6667, 0.3333, 0.3759], ["Ga", 0.8333, 0.6667, 0.3759], ["Ga", 0.8333, 0.1667, 0.3759], ["N", 0.1667, 0.6667, 0.3623], ["N", 0.3333, 1.0, 0.3623], ["N", 0.1667, 0.1667, 0.3623], ["N", 0.3333, 0.5, 0.3623], ["N", 0.5, 0.8333, 0.3623], ["N", 0.5, 0.3333, 0.3623], ["N", 0.6667, 0.6667, 0.3623], ["N", 0.8333, 1.0, 0.3623], ["N", 0.6667, 0.1667, 0.3623], ["N", 0.8333, 0.5, 0.3623], ["N", 0.0, 0.8333, 0.3623], ["N", 1.0, 0.3333, 0.3623], ["H", 0.3333, 1.0, 0.3406], ["H", 0.1667, 0.1667, 0.3406], ["H", 0.3333, 0.5, 0.3406], ["H", 0.5, 0.8333, 0.3406], ["H", 0.6667, 0.6667, 0.3406], ["H", 0.6667, 0.1667, 0.3406], ["H", 0.8333, 0.5, 0.3406], ["H", 0.0, 0.8333, 0.3406], ["H", 1.0, 0.3333, 0.3406], ["Ga", 0.0048, 0.5071, 0.0038], ["Ga", 0.1829, 0.8346, 0.0002], ["Ga", 0.0014, 0.9986, 0.9991], ["Ga", 0.1637, 0.336, 0.0016], ["Ga", 0.3412, 0.6769, 0.9949], ["Ga", 0.3307, 0.1776, 0.9988], ["Ga", 0.5051, 0.5042, 0.9986], ["Ga", 0.6686, 0.8352, 0.9996], ["Ga", 0.5035, 0.0031, 0.9994], ["Ga", 0.6694, 0.3382, 0.0012], ["Ga", 0.8391, 0.6732, 0.9994], ["Ga", 0.8351, 0.1717, 0.0028], ["N", 0.1753, 0.6681, 0.0151], ["N", 0.3395, 0.0138, 0.0122], ["N", 0.163, 0.168, 0.0135], ["N", 0.335, 0.5003, 0.0123], ["N", 0.5033, 0.8377, 0.0132], ["N", 0.5013, 0.337, 0.0126], ["N", 0.6702, 0.6682, 0.0138], ["N", 0.8358, 0.0034, 0.0127], ["N", 0.6702, 0.1733, 0.0149], ["N", 0.8341, 0.5046, 0.0137], ["N", 0.0115, 0.8362, 0.0131], ["N", 0.9998, 0.3353, 0.0156], ["Ga", 0.1694, 0.6676, 0.0557], ["Ga", 0.3345, 0.0023, 0.0545], ["Ga", 0.166, 0.1665, 0.0551], ["Ga", 0.3341, 0.5013, 0.0542], ["Ga", 0.4996, 0.8329, 0.0544], ["Ga", 0.4998, 0.3342, 0.0549], ["Ga", 0.6669, 0.6664, 0.055], ["Ga", 0.8334, 0.9996, 0.0549], ["Ga", 0.6666, 0.1672, 0.0558], ["Ga", 0.8331, 0.5011, 0.0554], ["Ga", 0.0019, 0.8334, 0.0547], ["Ga", 0.0003, 0.3333, 0.0564], ["N", 0.0, 0.5, 0.0689], ["N", 0.1667, 0.8333, 0.0689], ["N", 0.0, 0.0, 0.0689], ["N", 0.1667, 0.3333, 0.0689], ["N", 0.3333, 0.6667, 0.0689], ["N", 0.3333, 0.1667, 0.0689], ["N", 0.5, 0.5, 0.0689], ["N", 0.6667, 0.8333, 0.0689], ["N", 0.5, 0.0, 0.0689], ["N", 0.6667, 0.3333, 0.0689], ["N", 0.8333, 0.6667, 0.0689], ["N", 0.8333, 0.1667, 0.0689], ["Ga", 0.0, 0.5, 0.1105], ["Ga", 0.1667, 0.8333, 0.1105], ["Ga", 0.0, 0.0, 0.1105], ["Ga", 0.1667, 0.3333, 0.1105], ["Ga", 0.3333, 0.6667, 0.1105], ["Ga", 0.3333, 0.1667, 0.1105], ["Ga", 0.5, 0.5, 0.1105], ["Ga", 0.6667, 0.8333, 0.1105], ["Ga", 0.5, 0.0, 0.1105], ["Ga", 0.6667, 0.3333, 0.1105], ["Ga", 0.8333, 0.6667, 0.1105], ["Ga", 0.8333, 0.1667, 0.1105], ["N", 0.1667, 0.6667, 0.1241], ["N", 0.3333, 1.0, 0.1241], ["N", 0.1667, 0.1667, 0.1241], ["N", 0.3333, 0.5, 0.1241], ["N", 0.5, 0.8333, 0.1241], ["N", 0.5, 0.3333, 0.1241], ["N", 0.6667, 0.6667, 0.1241], ["N", 0.8333, 1.0, 0.1241], ["N", 0.6667, 0.1667, 0.1241], ["N", 0.8333, 0.5, 0.1241], ["N", 0.0, 0.8333, 0.1241], ["N", 1.0, 0.3333, 0.1241], ["Ga", 0.1667, 0.6667, 0.1657], ["Ga", 0.3333, 1.0, 0.1657], ["Ga", 0.1667, 0.1667, 0.1657], ["Ga", 0.3333, 0.5, 0.1657], ["Ga", 0.5, 0.8333, 0.1657], ["Ga", 0.5, 0.3333, 0.1657], ["Ga", 0.6667, 0.6667, 0.1657], ["Ga", 0.8333, 1.0, 0.1657], ["Ga", 0.6667, 0.1667, 0.1657], ["Ga", 0.8333, 0.5, 0.1657], ["Ga", 0.0, 0.8333, 0.1657], ["Ga", 1.0, 0.3333, 0.1657], ["N", 0.0, 0.5, 0.1794], ["N", 0.1667, 0.8333, 0.1794], ["N", 0.0, 0.0, 0.1794], ["N", 0.1667, 0.3333, 0.1794], ["N", 0.3333, 0.6667, 0.1794], ["N", 0.3333, 0.1667, 0.1794], ["N", 0.5, 0.5, 0.1794], ["N", 0.6667, 0.8333, 0.1794], ["N", 0.5, 0.0, 0.1794], ["N", 0.6667, 0.3333, 0.1794], ["N", 0.8333, 0.6667, 0.1794], ["N", 0.8333, 0.1667, 0.1794], ["Ga", 0.0, 0.5, 0.221], ["Ga", 0.1667, 0.8333, 0.221], ["Ga", 0.0, 0.0, 0.221], ["Ga", 0.1667, 0.3333, 0.221], ["Ga", 0.3333, 0.6667, 0.221], ["Ga", 0.3333, 0.1667, 0.221], ["Ga", 0.5, 0.5, 0.221], ["Ga", 0.6667, 0.8333, 0.221], ["Ga", 0.5, 0.0, 0.221], ["Ga", 0.6667, 0.3333, 0.221], ["Ga", 0.8333, 0.6667, 0.221], ["Ga", 0.8333, 0.1667, 0.221], ["N", 0.1667, 0.6667, 0.2346], ["N", 0.3333, 1.0, 0.2346], ["N", 0.1667, 0.1667, 0.2346], ["N", 0.3333, 0.5, 0.2346], ["N", 0.5, 0.8333, 0.2346], ["N", 0.5, 0.3333, 0.2346], ["N", 0.6667, 0.6667, 0.2346], ["N", 0.8333, 1.0, 0.2346], ["N", 0.6667, 0.1667, 0.2346], ["N", 0.8333, 0.5, 0.2346], ["N", 0.0, 0.8333, 0.2346], ["N", 1.0, 0.3333, 0.2346], ["H", 0.3333, 1.0, 0.2563], ["H", 0.1667, 0.1667, 0.2563], ["H", 0.3333, 0.5, 0.2563], ["H", 0.5, 0.8333, 0.2563], ["H", 0.6667, 0.6667, 0.2563], ["H", 0.6667, 0.1667, 0.2563], ["H", 0.8333, 0.5, 0.2563], ["H", 0.0, 0.8333, 0.2563], ["H", 1.0, 0.3333, 0.2563], ["O", 0.0939, 0.2414, 0.8356], ["O", 0.7313, 0.4837, 0.6846], ["O", 0.1904, 0.5693, 0.8674], ["O", 0.6948, 0.2012, 0.6816], ["O", 0.2301, 0.9792, 0.6847], ["O", 0.1524, 0.7903, 0.6341], ["Al", 0.7131, 0.5194, 0.7539], ["O", 0.3547, 0.9056, 0.7775], ["O", 0.8467, 0.2333, 0.9604], ["O", 0.4795, 0.0355, 0.8698], ["O", 0.7945, 0.2336, 0.7991], ["Si", 0.8219, 0.3267, 0.829], ["O", 0.6669, 0.3376, 0.6322], ["O", 0.4495, 0.5959, 0.8664], ["O", 0.5538, 0.2538, 0.7801], ["O", 0.0724, 0.2537, 0.7325], ["O", 0.8251, 0.4578, 0.7676], ["O", 0.8482, 0.2329, 0.8525], ["O", 0.3102, 0.2217, 0.9599], ["Al", 0.9065, 0.9524, 0.7988], ["O", 0.3192, 0.6767, 0.6328], ["Al", 0.8118, 0.1782, 0.704], ["O", 0.29, 0.5126, 0.8203], ["O", 0.4468, 0.4499, 0.6408], ["O", 0.7512, 0.9974, 0.7045], ["O", 0.3956, 0.7682, 0.8395], ["O", 0.8446, 0.0421, 0.822], ["O", 0.6802, 0.3349, 0.834], ["O", 0.03, 0.5075, 0.9658], ["Si", 0.6865, 0.1908, 0.9487], ["Al", 0.6185, 0.4359, 0.6551], ["O", 0.6434, 0.0585, 0.7645], ["Al", 0.0625, 0.8472, 0.8415], ["O", 0.6623, 0.7647, 0.7361], ["Al", 0.6341, 0.2942, 0.705], ["Al", 0.1153, 0.4044, 0.7125], ["O", 0.1066, 0.31, 0.9614], ["Al", 0.3301, 0.1528, 0.6715], ["O", 0.9384, 0.076, 0.8771], ["O", 0.9904, 0.9754, 0.9605], ["Al", 0.0413, 0.0129, 0.8905], ["Al", 0.4834, 0.9841, 0.747], ["O", 0.3864, 0.3062, 0.8197], ["O", 0.9768, 0.2865, 0.6855], ["Al", 0.1954, 0.5352, 0.9064], ["O", 0.1806, 0.7861, 0.8284], ["Al", 0.5136, 0.1199, 0.901], ["O", 0.0048, 0.7629, 0.6801], ["Al", 0.6177, 0.4209, 0.9329], ["O", 0.5755, 0.0489, 0.9634], ["Si", 0.5457, 0.664, 0.9477], ["O", 0.9324, 0.8394, 0.9104], ["Al", 0.2476, 0.7613, 0.7559], ["O", 0.026, 0.4956, 0.7187], ["O", 0.2263, 0.7135, 0.6816], ["O", 0.6835, 0.8481, 0.6341], ["Al", 0.2803, 0.5354, 0.7696], ["O", 0.1186, 0.8442, 0.9441], ["O", 0.2435, 0.7088, 0.9174], ["O", 0.8589, 0.6916, 0.9608], ["O", 0.2593, 0.2601, 0.6772], ["O", 0.0223, 0.0785, 0.7751], ["O", 0.5238, 0.0383, 0.6335], ["Al", 0.9752, 0.569, 0.7445], ["O", 0.5506, 0.986, 0.819], ["Al", 0.8404, 0.6672, 0.8888], ["O", 0.5822, 0.3839, 0.7324], ["Al", 0.7029, 0.0322, 0.7984], ["Al", 0.1587, 0.8112, 0.7012], ["O", 0.2153, 0.3525, 0.7792], ["O", 0.281, 0.5352, 0.7306], ["O", 0.0442, 0.5155, 0.6386], ["Al", 0.3159, 0.1306, 0.9293], ["Si", 0.0019, 0.3704, 0.9493], ["O", 0.3988, 0.6335, 0.9612], ["Al", 0.8387, 0.6561, 0.6959], ["O", 0.8409, 0.2215, 0.6328], ["O", 0.3017, 0.8229, 0.9703], ["O", 0.9774, 0.6866, 0.8649], ["O", 0.4545, 0.6756, 0.7751], ["Al", 0.0725, 0.6169, 0.8478], ["O", 0.8531, 0.6321, 0.7317], ["Al", 0.1122, 0.9101, 0.6537], ["Si", 0.5991, 0.7141, 0.8808], ["Si", 0.3334, 0.6055, 0.8482], ["O", 0.6701, 0.8037, 0.9619], ["O", 0.0231, 0.4043, 0.9164], ["O", 0.5056, 0.2719, 0.6759], ["Si", 0.1878, 0.6707, 0.648], ["O", 0.721, 0.871, 0.7865], ["O", 0.6231, 0.8673, 0.8743], ["Al", 0.3572, 0.8633, 0.8137], ["O", 0.7492, 0.5243, 0.9104], ["Al", 0.4441, 0.2328, 0.7492], ["O", 0.1143, 0.761, 0.7366], ["O", 0.769, 0.7724, 0.6865], ["Al", 0.7879, 0.7945, 0.6489], ["O", 0.2785, 0.4412, 0.9153], ["O", 0.164, 0.6037, 0.7731], ["O", 0.9595, 0.4768, 0.8277], ["Al", 0.539, 0.9337, 0.8556], ["O", 0.2733, 0.1923, 0.7493], ["O", 0.172, 0.1377, 0.9147], ["Si", 0.6718, 0.8296, 0.7049], ["O", 0.258, 0.0814, 0.6363], ["O", 0.9647, 0.8537, 0.8142], ["O", 0.4721, 0.1156, 0.7284], ["Al", 0.7253, 0.2624, 0.7668], ["Al", 0.2164, 0.2935, 0.9353], ["O", 0.5204, 0.747, 0.6905], ["O", 0.7492, 0.6231, 0.6363], ["O", 0.3564, 0.9947, 0.924], ["Al", 0.2469, 0.3358, 0.8169], ["Al", 0.3521, 0.6693, 0.7036], ["O", 0.1322, 0.9786, 0.8657], ["Si", 0.2563, 0.8302, 0.9374], ["O", 0.3784, 0.82, 0.7284], ["O", 0.7245, 0.6962, 0.8693], ["O", 0.6655, 0.3253, 0.9599], ["Si", 0.6163, 0.7234, 0.7692], ["O", 0.5694, 0.6768, 0.9143], ["O", 0.1564, 0.3405, 0.6353], ["O", 0.9674, 0.917, 0.6375], ["O", 0.5516, 0.5147, 0.9569], ["O", 0.4813, 0.2573, 0.9149], ["Al", 0.6669, 0.1848, 0.646], ["Al", 0.0, 0.3386, 0.6506], ["Si", 0.9647, 0.8342, 0.9448], ["Si", 0.2913, 0.3941, 0.6592], ["O", 0.7582, 0.2648, 0.7294], ["O", 0.6778, 0.1791, 0.9153], ["Si", 0.1402, 0.2096, 0.7577], ["Al", 0.537, 0.3062, 0.8147], ["O", 0.648, 0.5981, 0.7761], ["Si", 0.9386, 0.1525, 0.8484], ["O", 0.2578, 0.4947, 0.6792]]}, "structure_after_r2scan": {"lattice_angstrom": [[9.567, 5.524, 0.0], [-9.567, 5.524, 0.0], [0.0, 0.0, 47.008]], "sites_fractional": [["Ga", 0.0013, 0.4998, 0.5961], ["Ga", 0.164, 0.827, 0.5941], ["Ga", 0.9946, 0.989, 0.5992], ["Ga", 0.1671, 0.3314, 0.5961], ["Ga", 0.3348, 0.6675, 0.5945], ["Ga", 0.324, 0.1514, 0.5999], ["Ga", 0.4919, 0.4946, 0.5992], ["Ga", 0.6637, 0.8335, 0.5969], ["Ga", 0.5007, 0.9991, 0.5972], ["Ga", 0.6637, 0.3302, 0.5939], ["Ga", 0.8205, 0.6558, 0.5978], ["Ga", 0.8337, 0.1673, 0.5951], ["N", 0.1642, 0.662, 0.5815], ["N", 0.3307, 0.9945, 0.5829], ["N", 0.1612, 0.1597, 0.5852], ["N", 0.3321, 0.4973, 0.5833], ["N", 0.5001, 0.8338, 0.5825], ["N", 0.49, 0.326, 0.585], ["N", 0.6571, 0.6593, 0.5834], ["N", 0.8369, 0.0012, 0.5835], ["N", 0.668, 0.1664, 0.5814], ["N", 0.8347, 0.4992, 0.5833], ["N", 0.9925, 0.8238, 0.5837], ["N", 0.0032, 0.3352, 0.583], ["Ga", 0.1663, 0.666, 0.5407], ["Ga", 0.3341, 0.0002, 0.5417], ["Ga", 0.1657, 0.1648, 0.5426], ["Ga", 0.3341, 0.4998, 0.5416], ["Ga", 0.5009, 0.8344, 0.5415], ["Ga", 0.4973, 0.3324, 0.5425], ["Ga", 0.6648, 0.6655, 0.542], ["Ga", 0.8344, 0.0002, 0.542], ["Ga", 0.6666, 0.1661, 0.5409], ["Ga", 0.8343, 0.501, 0.5415], ["Ga", 0.9983, 0.8321, 0.5419], ["Ga", 0.0006, 0.3338, 0.5413], ["N", 0.0, 0.5, 0.528], ["N", 0.1667, 0.8333, 0.528], ["N", 0.0, 0.0, 0.528], ["N", 0.1667, 0.3333, 0.528], ["N", 0.3333, 0.6667, 0.528], ["N", 0.3333, 0.1667, 0.528], ["N", 0.5, 0.5, 0.528], ["N", 0.6667, 0.8333, 0.528], ["N", 0.5, 0.0, 0.528], ["N", 0.6667, 0.3333, 0.528], ["N", 0.8333, 0.6667, 0.528], ["N", 0.8333, 0.1667, 0.528], ["Ga", 0.0, 0.5, 0.4864], ["Ga", 0.1667, 0.8333, 0.4864], ["Ga", 0.0, 0.0, 0.4864], ["Ga", 0.1667, 0.3333, 0.4864], ["Ga", 0.3333, 0.6667, 0.4864], ["Ga", 0.3333, 0.1667, 0.4864], ["Ga", 0.5, 0.5, 0.4864], ["Ga", 0.6667, 0.8333, 0.4864], ["Ga", 0.5, 0.0, 0.4864], ["Ga", 0.6667, 0.3333, 0.4864], ["Ga", 0.8333, 0.6667, 0.4864], ["Ga", 0.8333, 0.1667, 0.4864], ["N", 0.1667, 0.6667, 0.4727], ["N", 0.3333, 1.0, 0.4727], ["N", 0.1667, 0.1667, 0.4727], ["N", 0.3333, 0.5, 0.4727], ["N", 0.5, 0.8333, 0.4727], ["N", 0.5, 0.3333, 0.4727], ["N", 0.6667, 0.6667, 0.4727], ["N", 0.8333, 1.0, 0.4727], ["N", 0.6667, 0.1667, 0.4727], ["N", 0.8333, 0.5, 0.4727], ["N", 0.0, 0.8333, 0.4727], ["N", 1.0, 0.3333, 0.4727], ["Ga", 0.1667, 0.6667, 0.4311], ["Ga", 0.3333, 1.0, 0.4311], ["Ga", 0.1667, 0.1667, 0.4311], ["Ga", 0.3333, 0.5, 0.4311], ["Ga", 0.5, 0.8333, 0.4311], ["Ga", 0.5, 0.3333, 0.4311], ["Ga", 0.6667, 0.6667, 0.4311], ["Ga", 0.8333, 1.0, 0.4311], ["Ga", 0.6667, 0.1667, 0.4311], ["Ga", 0.8333, 0.5, 0.4311], ["Ga", 0.0, 0.8333, 0.4311], ["Ga", 1.0, 0.3333, 0.4311], ["N", 0.0, 0.5, 0.4175], ["N", 0.1667, 0.8333, 0.4175], ["N", 0.0, 0.0, 0.4175], ["N", 0.1667, 0.3333, 0.4175], ["N", 0.3333, 0.6667, 0.4175], ["N", 0.3333, 0.1667, 0.4175], ["N", 0.5, 0.5, 0.4175], ["N", 0.6667, 0.8333, 0.4175], ["N", 0.5, 0.0, 0.4175], ["N", 0.6667, 0.3333, 0.4175], ["N", 0.8333, 0.6667, 0.4175], ["N", 0.8333, 0.1667, 0.4175], ["Ga", 0.0, 0.5, 0.3759], ["Ga", 0.1667, 0.8333, 0.3759], ["Ga", 0.0, 0.0, 0.3759], ["Ga", 0.1667, 0.3333, 0.3759], ["Ga", 0.3333, 0.6667, 0.3759], ["Ga", 0.3333, 0.1667, 0.3759], ["Ga", 0.5, 0.5, 0.3759], ["Ga", 0.6667, 0.8333, 0.3759], ["Ga", 0.5, 0.0, 0.3759], ["Ga", 0.6667, 0.3333, 0.3759], ["Ga", 0.8333, 0.6667, 0.3759], ["Ga", 0.8333, 0.1667, 0.3759], ["N", 0.1667, 0.6667, 0.3623], ["N", 0.3333, 1.0, 0.3623], ["N", 0.1667, 0.1667, 0.3623], ["N", 0.3333, 0.5, 0.3623], ["N", 0.5, 0.8333, 0.3623], ["N", 0.5, 0.3333, 0.3623], ["N", 0.6667, 0.6667, 0.3623], ["N", 0.8333, 1.0, 0.3623], ["N", 0.6667, 0.1667, 0.3623], ["N", 0.8333, 0.5, 0.3623], ["N", 0.0, 0.8333, 0.3623], ["N", 1.0, 0.3333, 0.3623], ["H", 0.3333, 1.0, 0.3406], ["H", 0.1667, 0.1667, 0.3406], ["H", 0.3333, 0.5, 0.3406], ["H", 0.5, 0.8333, 0.3406], ["H", 0.6667, 0.6667, 0.3406], ["H", 0.6667, 0.1667, 0.3406], ["H", 0.8333, 0.5, 0.3406], ["H", 0.0, 0.8333, 0.3406], ["H", 1.0, 0.3333, 0.3406], ["Ga", 0.0047, 0.5076, 0.0035], ["Ga", 0.1803, 0.8355, 0.9987], ["Ga", 0.0016, 0.9994, 0.9998], ["Ga", 0.1634, 0.3362, 0.0018], ["Ga", 0.3433, 0.6787, 0.9953], ["Ga", 0.3313, 0.1786, 0.999], ["Ga", 0.5042, 0.5049, 0.9985], ["Ga", 0.6695, 0.8358, 0.0006], ["Ga", 0.5007, 0.9997, 0.9985], ["Ga", 0.669, 0.3377, 0.001], ["Ga", 0.838, 0.6728, 1.0], ["Ga", 0.834, 0.1718, 0.0027], ["N", 0.1747, 0.6703, 0.0144], ["N", 0.3379, 0.0131, 0.0117], ["N", 0.1638, 0.1692, 0.0136], ["N", 0.3344, 0.5, 0.0126], ["N", 0.5046, 0.8383, 0.0137], ["N", 0.5021, 0.3383, 0.0126], ["N", 0.6693, 0.6672, 0.0142], ["N", 0.8366, 0.005, 0.013], ["N", 0.6688, 0.1726, 0.0146], ["N", 0.8339, 0.504, 0.0137], ["N", 0.0099, 0.8364, 0.0136], ["N", 0.9993, 0.3357, 0.0154], ["Ga", 0.1694, 0.6683, 0.0552], ["Ga", 0.334, 0.0018, 0.0542], ["Ga", 0.1662, 0.1667, 0.0552], ["Ga", 0.3341, 0.5011, 0.0543], ["Ga", 0.4997, 0.8333, 0.0546], ["Ga", 0.5, 0.3344, 0.0548], ["Ga", 0.6667, 0.6661, 0.0551], ["Ga", 0.8335, 0.0001, 0.0551], ["Ga", 0.6662, 0.167, 0.0556], ["Ga", 0.833, 0.5008, 0.0553], ["Ga", 0.0018, 0.8334, 0.0548], ["Ga", 0.0002, 0.3335, 0.0563], ["N", 0.0, 0.5, 0.0689], ["N", 0.1667, 0.8333, 0.0689], ["N", 0.0, 0.0, 0.0689], ["N", 0.1667, 0.3333, 0.0689], ["N", 0.3333, 0.6667, 0.0689], ["N", 0.3333, 0.1667, 0.0689], ["N", 0.5, 0.5, 0.0689], ["N", 0.6667, 0.8333, 0.0689], ["N", 0.5, 0.0, 0.0689], ["N", 0.6667, 0.3333, 0.0689], ["N", 0.8333, 0.6667, 0.0689], ["N", 0.8333, 0.1667, 0.0689], ["Ga", 0.0, 0.5, 0.1105], ["Ga", 0.1667, 0.8333, 0.1105], ["Ga", 0.0, 0.0, 0.1105], ["Ga", 0.1667, 0.3333, 0.1105], ["Ga", 0.3333, 0.6667, 0.1105], ["Ga", 0.3333, 0.1667, 0.1105], ["Ga", 0.5, 0.5, 0.1105], ["Ga", 0.6667, 0.8333, 0.1105], ["Ga", 0.5, 0.0, 0.1105], ["Ga", 0.6667, 0.3333, 0.1105], ["Ga", 0.8333, 0.6667, 0.1105], ["Ga", 0.8333, 0.1667, 0.1105], ["N", 0.1667, 0.6667, 0.1241], ["N", 0.3333, 1.0, 0.1241], ["N", 0.1667, 0.1667, 0.1241], ["N", 0.3333, 0.5, 0.1241], ["N", 0.5, 0.8333, 0.1241], ["N", 0.5, 0.3333, 0.1241], ["N", 0.6667, 0.6667, 0.1241], ["N", 0.8333, 1.0, 0.1241], ["N", 0.6667, 0.1667, 0.1241], ["N", 0.8333, 0.5, 0.1241], ["N", 0.0, 0.8333, 0.1241], ["N", 1.0, 0.3333, 0.1241], ["Ga", 0.1667, 0.6667, 0.1657], ["Ga", 0.3333, 1.0, 0.1657], ["Ga", 0.1667, 0.1667, 0.1657], ["Ga", 0.3333, 0.5, 0.1657], ["Ga", 0.5, 0.8333, 0.1657], ["Ga", 0.5, 0.3333, 0.1657], ["Ga", 0.6667, 0.6667, 0.1657], ["Ga", 0.8333, 1.0, 0.1657], ["Ga", 0.6667, 0.1667, 0.1657], ["Ga", 0.8333, 0.5, 0.1657], ["Ga", 0.0, 0.8333, 0.1657], ["Ga", 1.0, 0.3333, 0.1657], ["N", 0.0, 0.5, 0.1794], ["N", 0.1667, 0.8333, 0.1794], ["N", 0.0, 0.0, 0.1794], ["N", 0.1667, 0.3333, 0.1794], ["N", 0.3333, 0.6667, 0.1794], ["N", 0.3333, 0.1667, 0.1794], ["N", 0.5, 0.5, 0.1794], ["N", 0.6667, 0.8333, 0.1794], ["N", 0.5, 0.0, 0.1794], ["N", 0.6667, 0.3333, 0.1794], ["N", 0.8333, 0.6667, 0.1794], ["N", 0.8333, 0.1667, 0.1794], ["Ga", 0.0, 0.5, 0.221], ["Ga", 0.1667, 0.8333, 0.221], ["Ga", 0.0, 0.0, 0.221], ["Ga", 0.1667, 0.3333, 0.221], ["Ga", 0.3333, 0.6667, 0.221], ["Ga", 0.3333, 0.1667, 0.221], ["Ga", 0.5, 0.5, 0.221], ["Ga", 0.6667, 0.8333, 0.221], ["Ga", 0.5, 0.0, 0.221], ["Ga", 0.6667, 0.3333, 0.221], ["Ga", 0.8333, 0.6667, 0.221], ["Ga", 0.8333, 0.1667, 0.221], ["N", 0.1667, 0.6667, 0.2346], ["N", 0.3333, 1.0, 0.2346], ["N", 0.1667, 0.1667, 0.2346], ["N", 0.3333, 0.5, 0.2346], ["N", 0.5, 0.8333, 0.2346], ["N", 0.5, 0.3333, 0.2346], ["N", 0.6667, 0.6667, 0.2346], ["N", 0.8333, 1.0, 0.2346], ["N", 0.6667, 0.1667, 0.2346], ["N", 0.8333, 0.5, 0.2346], ["N", 0.0, 0.8333, 0.2346], ["N", 1.0, 0.3333, 0.2346], ["H", 0.3333, 1.0, 0.2563], ["H", 0.1667, 0.1667, 0.2563], ["H", 0.3333, 0.5, 0.2563], ["H", 0.5, 0.8333, 0.2563], ["H", 0.6667, 0.6667, 0.2563], ["H", 0.6667, 0.1667, 0.2563], ["H", 0.8333, 0.5, 0.2563], ["H", 0.0, 0.8333, 0.2563], ["H", 1.0, 0.3333, 0.2563], ["O", 0.1102, 0.2489, 0.8397], ["O", 0.7493, 0.4969, 0.6851], ["O", 0.198, 0.5752, 0.868], ["O", 0.7045, 0.2092, 0.6818], ["O", 0.2514, 0.9902, 0.6855], ["O", 0.1561, 0.7941, 0.6341], ["Al", 0.7292, 0.5335, 0.7551], ["O", 0.367, 0.8998, 0.7737], ["O", 0.8484, 0.2345, 0.9601], ["O", 0.4776, 0.0458, 0.8678], ["O", 0.8142, 0.2428, 0.7986], ["Si", 0.8346, 0.3266, 0.8295], ["O", 0.6741, 0.3399, 0.6326], ["O", 0.4625, 0.6137, 0.8686], ["O", 0.5676, 0.257, 0.7809], ["O", 0.116, 0.2921, 0.7344], ["O", 0.8398, 0.4689, 0.7672], ["O", 0.8625, 0.2379, 0.8536], ["O", 0.3156, 0.2262, 0.9601], ["Al", 0.9298, 0.9715, 0.7986], ["O", 0.3191, 0.6751, 0.6326], ["Al", 0.8234, 0.1901, 0.7042], ["O", 0.3179, 0.5136, 0.8236], ["O", 0.4522, 0.4569, 0.6409], ["O", 0.7728, 0.0112, 0.7047], ["O", 0.3947, 0.7702, 0.837], ["O", 0.8654, 0.0542, 0.8222], ["O", 0.6906, 0.3284, 0.8352], ["O", 0.0304, 0.5071, 0.9655], ["Si", 0.6885, 0.1919, 0.9481], ["Al", 0.6359, 0.4445, 0.656], ["O", 0.6555, 0.0689, 0.7632], ["Al", 0.0668, 0.8497, 0.8421], ["O", 0.679, 0.7749, 0.7357], ["Al", 0.643, 0.3006, 0.7062], ["Al", 0.1333, 0.4292, 0.7136], ["O", 0.109, 0.3116, 0.9615], ["Al", 0.3447, 0.1624, 0.6719], ["O", 0.9416, 0.0727, 0.8785], ["O", 0.9963, 0.9775, 0.9613], ["Al", 0.0492, 0.0143, 0.8914], ["Al", 0.4916, 0.9994, 0.7464], ["O", 0.3977, 0.2923, 0.8231], ["O", 0.9914, 0.2958, 0.6866], ["Al", 0.1978, 0.5369, 0.9069], ["O", 0.1726, 0.7783, 0.8291], ["Al", 0.5163, 0.1231, 0.8997], ["O", 0.0287, 0.7763, 0.683], ["Al", 0.6204, 0.4231, 0.9327], ["O", 0.5801, 0.051, 0.9632], ["Si", 0.5532, 0.6683, 0.9484], ["O", 0.9512, 0.8417, 0.9121], ["Al", 0.2782, 0.7376, 0.7516], ["O", 0.0223, 0.4944, 0.7187], ["O", 0.2337, 0.7158, 0.6805], ["O", 0.6934, 0.8518, 0.6341], ["Al", 0.3198, 0.5506, 0.7854], ["O", 0.1265, 0.8416, 0.9514], ["O", 0.2398, 0.7078, 0.9186], ["O", 0.8607, 0.6916, 0.9614], ["O", 0.2678, 0.2643, 0.6773], ["O", 0.0442, 0.1009, 0.7754], ["O", 0.5324, 0.0394, 0.634], ["Al", 0.9748, 0.5794, 0.7418], ["O", 0.5739, 0.9937, 0.8178], ["Al", 0.8438, 0.6753, 0.8895], ["O", 0.5986, 0.4012, 0.7336], ["Al", 0.7197, 0.0417, 0.7973], ["Al", 0.1943, 0.8271, 0.704], ["O", 0.2431, 0.3646, 0.7835], ["O", 0.2857, 0.5947, 0.732], ["O", 0.0455, 0.5177, 0.6389], ["Al", 0.3217, 0.1355, 0.9295], ["Si", 0.0034, 0.3705, 0.9491], ["O", 0.4058, 0.6321, 0.9625], ["Al", 0.8573, 0.6701, 0.6959], ["O", 0.848, 0.2227, 0.6334], ["O", 0.3219, 0.8278, 0.9707], ["O", 0.9759, 0.6876, 0.8655], ["O", 0.4849, 0.6877, 0.7767], ["Al", 0.0717, 0.6177, 0.8492], ["O", 0.8642, 0.6494, 0.732], ["Al", 0.1256, 0.9167, 0.6557], ["Si", 0.6102, 0.7387, 0.8823], ["Si", 0.345, 0.6171, 0.8502], ["O", 0.6764, 0.8068, 0.9631], ["O", 0.0251, 0.4043, 0.9162], ["O", 0.5189, 0.2863, 0.6769], ["Si", 0.1889, 0.6733, 0.6475], ["O", 0.7501, 0.8928, 0.7847], ["O", 0.6153, 0.8827, 0.8751], ["Al", 0.3173, 0.8101, 0.8069], ["O", 0.7479, 0.5289, 0.9099], ["Al", 0.4645, 0.25, 0.7504], ["O", 0.1324, 0.7491, 0.7384], ["O", 0.7862, 0.784, 0.6864], ["Al", 0.7997, 0.8008, 0.6489], ["O", 0.2832, 0.4457, 0.9158], ["O", 0.2332, 0.6474, 0.7856], ["O", 0.9692, 0.4787, 0.8282], ["Al", 0.5339, 0.9419, 0.8526], ["O", 0.2951, 0.2076, 0.7515], ["O", 0.1773, 0.1418, 0.9153], ["Si", 0.6919, 0.8435, 0.7048], ["O", 0.2705, 0.0878, 0.6371], ["O", 0.9826, 0.8685, 0.8138], ["O", 0.4915, 0.1385, 0.7278], ["Al", 0.7404, 0.2705, 0.7668], ["Al", 0.2211, 0.2974, 0.9357], ["O", 0.541, 0.764, 0.6902], ["O", 0.7589, 0.628, 0.6364], ["O", 0.3543, 0.9943, 0.9243], ["Al", 0.2632, 0.3275, 0.8213], ["Al", 0.37, 0.6929, 0.7003], ["O", 0.1384, 0.9795, 0.8666], ["Si", 0.2642, 0.8326, 0.939], ["O", 0.3859, 0.8536, 0.7216], ["O", 0.7412, 0.7281, 0.8715], ["O", 0.6675, 0.3263, 0.9594], ["Si", 0.6461, 0.7417, 0.7694], ["O", 0.5798, 0.695, 0.9154], ["O", 0.1648, 0.3512, 0.6366], ["O", 0.9797, 0.9217, 0.6381], ["O", 0.5575, 0.5173, 0.9567], ["O", 0.4849, 0.2593, 0.9146], ["Al", 0.6741, 0.1868, 0.6465], ["Al", 0.0052, 0.342, 0.6515], ["Si", 0.972, 0.8352, 0.9467], ["Si", 0.3009, 0.4007, 0.6602], ["O", 0.7703, 0.2758, 0.7295], ["O", 0.6787, 0.1798, 0.9147], ["Si", 0.1677, 0.2327, 0.7596], ["Al", 0.5401, 0.2783, 0.817], ["O", 0.679, 0.6203, 0.7779], ["Si", 0.9491, 0.1543, 0.8499], ["O", 0.2787, 0.5036, 0.6822]]}, "definitions": "The barrier for holes is the channel's valence edge less the insulator's, and that for electrons is the insulator's conduction edge less the channel's. By our own rule, the glass's valence edge passes over one filled level for every 20 anions, which in oxides usually puts it 0.2 to 0.7 eV under the highest, and with nitrogen can put it further. Its conduction edge passes over up to as many empty levels that are spread over fewer than ten atoms.", "run_times": ["r²SCAN and HSE06 on the channel's crystal (4 atoms): 11 s on 16 vCPUs (Intel Xeon).", "melt, quench and vibrations of the glass with PET-MAD, 6 runs (122 atoms): 1,939 to 2,261 s each on 4 vCPUs (AMD EPYC, Intel Xeon).", "r²SCAN relaxation of the glass in the DFT code, 6 runs (122 atoms): 97 to 336 s each on 16 vCPUs (AMD EPYC, Intel Xeon).", "levels of the glass in the DFT code, once with HSE06 and twice with dielectric-dependent PBE0, 6 runs (122 atoms): 254 to 381 s each on 16 vCPUs (Intel Xeon).", "melt and quench of the insulator on the channel with PET-MAD, 10 runs (304 atoms): 1,506 to 1,748 s each on 16 vCPUs (AMD EPYC).", "r²SCAN relaxation of the stack in the DFT code, 10 runs (394 atoms): 277 to 868 s each on 16 vCPUs (AMD EPYC, Intel Xeon)."]}